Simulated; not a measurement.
{"series": "Responses to fields and strains: Fluorite oxides with 3 uncompensated anion vacancies, in a cell of 32 formula units, stress-free", "what_changes": "the host", "about": "These values are gathered from the members' own records, and the series may have further members that aren't given here. A pair of members is compared in the methods that have both. The methods disagree on it if two put it in opposite orders, each by more than any stated margin, and it's otherwise too close to tell if one is within that margin. Signs are counted likewise. A percentage is null where the mean size is within the margin. Agreement between methods doesn't show that they're right.", "quantities": [{"quantity": "the polar phase's mean static permittivity", "methods_and_checks": ["DFT, for one domain at 0 K, from structures that the learned potential PET-MAD proposed. Each functional has its own relaxations. Against measurements, the static permittivity of stress-free cells in r²SCAN+rVV10 had errors of −31 to +145% (8 values) in HfO2 and its alloys and −11 to +27% (6 values) in ZrO2 and its alloys."], "members": [{"member": "HfO2", "r²SCAN+rVV10": 21.4, "r²SCAN": 22.0, "PBEsol": 22.8, "LDA": 21.7, "HSE06": 21.1}, {"member": "Hf0.75Zr0.25O2", "r²SCAN+rVV10": 22.8, "r²SCAN": 23.4, "PBEsol": 24.1, "LDA": 23.0, "HSE06": 22.3}, {"member": "Hf0.5Zr0.5O2", "r²SCAN+rVV10": 22.9, "r²SCAN": 23.6, "PBEsol": 24.2, "LDA": 22.9, "HSE06": 22.6}, {"member": "Hf0.25Zr0.75O2", "r²SCAN+rVV10": 24.0, "r²SCAN": 24.6, "PBEsol": 25.2, "LDA": 23.7, "HSE06": 23.6}, {"member": "ZrO2", "r²SCAN+rVV10": 25.0, "r²SCAN": 25.7, "PBEsol": 26.2, "LDA": 24.5, "HSE06": 24.6}], "agreement": {"margin": 0.2, "all methods": {"on_each_member's_sign": {"agree": 5, "disagree": 0}, "on_each_pair's_order": {"agree": 9, "disagree": 0, "too_close_to_tell": 1}}, "r²SCAN against r²SCAN+rVV10": {"on_each_member's_sign": {"agree": 5, "disagree": 0}, "on_each_pair's_order": {"agree": 9, "disagree": 0, "too_close_to_tell": 1}, "mean_difference": 0.64, "mean_absolute_difference_as_percent_of_the_mean_size": 2.8, "mean_absolute_difference_in_changes_between_members_as_percent_of_their_mean_size": 3.6}, "PBEsol against r²SCAN+rVV10": {"on_each_member's_sign": {"agree": 5, "disagree": 0}, "on_each_pair's_order": {"agree": 9, "disagree": 0, "too_close_to_tell": 1}, "mean_difference": 1.28, "mean_absolute_difference_as_percent_of_the_mean_size": 5.5, "mean_absolute_difference_in_changes_between_members_as_percent_of_their_mean_size": 6.0}, "LDA against r²SCAN+rVV10": {"on_each_member's_sign": {"agree": 5, "disagree": 0}, "on_each_pair's_order": {"agree": 9, "disagree": 0, "too_close_to_tell": 1}, "mean_difference": -0.06, "mean_absolute_difference_as_percent_of_the_mean_size": 1.1, "mean_absolute_difference_in_changes_between_members_as_percent_of_their_mean_size": 25.0}, "HSE06 against r²SCAN+rVV10": {"on_each_member's_sign": {"agree": 5, "disagree": 0}, "on_each_pair's_order": {"agree": 9, "disagree": 0, "too_close_to_tell": 1}, "mean_difference": -0.38, "mean_absolute_difference_as_percent_of_the_mean_size": 1.6, "mean_absolute_difference_in_changes_between_members_as_percent_of_their_mean_size": 6.0}}}, {"quantity": "the polar phase's e33, in C/m²", "methods_and_checks": ["DFT, for one domain at 0 K, from structures that the learned potential PET-MAD proposed. Each functional has its own relaxations. Signs are for an axis along the polarisation, as counted from the fluorite structure. This quantity wasn't checked against measurements in HfO2 or ZrO2."], "members": [{"member": "HfO2", "r²SCAN+rVV10": -1.8, "r²SCAN": -1.6, "PBEsol": -1.74, "LDA": -1.95, "HSE06": -1.57}, {"member": "Hf0.75Zr0.25O2", "r²SCAN+rVV10": -1.76, "r²SCAN": -1.57, "PBEsol": -1.67, "LDA": -1.88, "HSE06": -1.52}, {"member": "Hf0.5Zr0.5O2", "r²SCAN+rVV10": -2.02, "r²SCAN": -1.82, "PBEsol": -1.93, "LDA": -2.17, "HSE06": -1.74}, {"member": "Hf0.25Zr0.75O2", "r²SCAN+rVV10": -2.14, "r²SCAN": -1.93, "PBEsol": -2.03, "LDA": -2.29, "HSE06": -1.82}, {"member": "ZrO2", "r²SCAN+rVV10": -2.24, "r²SCAN": -2.0, "PBEsol": -2.12, "LDA": -2.39, "HSE06": -1.87}], "agreement": {"margin": 0.015, "all methods": {"on_each_member's_sign": {"agree": 5, "disagree": 0}, "on_each_pair's_order": {"agree": 10, "disagree": 0}}, "r²SCAN against r²SCAN+rVV10": {"on_each_member's_sign": {"agree": 5, "disagree": 0}, "on_each_pair's_order": {"agree": 10, "disagree": 0}, "mean_difference": 0.208, "mean_absolute_difference_as_percent_of_the_mean_size": 10.4, "mean_absolute_difference_in_changes_between_members_as_percent_of_their_mean_size": 8.5}, "PBEsol against r²SCAN+rVV10": {"on_each_member's_sign": {"agree": 5, "disagree": 0}, "on_each_pair's_order": {"agree": 10, "disagree": 0}, "mean_difference": 0.094, "mean_absolute_difference_as_percent_of_the_mean_size": 4.7, "mean_absolute_difference_in_changes_between_members_as_percent_of_their_mean_size": 10.8}, "LDA against r²SCAN+rVV10": {"on_each_member's_sign": {"agree": 5, "disagree": 0}, "on_each_pair's_order": {"agree": 10, "disagree": 0}, "mean_difference": -0.144, "mean_absolute_difference_as_percent_of_the_mean_size": 7.2, "mean_absolute_difference_in_changes_between_members_as_percent_of_their_mean_size": 4.6}, "HSE06 against r²SCAN+rVV10": {"on_each_member's_sign": {"agree": 5, "disagree": 0}, "on_each_pair's_order": {"agree": 10, "disagree": 0}, "mean_difference": 0.288, "mean_absolute_difference_as_percent_of_the_mean_size": 14.5, "mean_absolute_difference_in_changes_between_members_as_percent_of_their_mean_size": 27.7}}}, {"quantity": "the polar phase's d33 with its plane clamped, in pm/V", "methods_and_checks": ["DFT, for one domain at 0 K, from structures that the learned potential PET-MAD proposed. Each functional has its own relaxations. Signs are for an axis along the polarisation, as counted from the fluorite structure. This quantity wasn't checked against measurements in HfO2 or ZrO2."], "members": [{"member": "HfO2", "r²SCAN+rVV10": -5.06, "r²SCAN": -4.42, "PBEsol": -5.16, "LDA": -5.72, "HSE06": -4.22}, {"member": "Hf0.75Zr0.25O2", "r²SCAN+rVV10": -4.84, "r²SCAN": -4.24, "PBEsol": -4.8, "LDA": -5.29, "HSE06": -4.01}, {"member": "Hf0.5Zr0.5O2", "r²SCAN+rVV10": -6.09, "r²SCAN": -5.33, "PBEsol": -6.06, "LDA": -6.82, "HSE06": -4.86}, {"member": "Hf0.25Zr0.75O2", "r²SCAN+rVV10": -6.65, "r²SCAN": -5.8, "PBEsol": -6.55, "LDA": -7.42, "HSE06": -5.18}, {"member": "ZrO2", "r²SCAN+rVV10": -7.17, "r²SCAN": -6.17, "PBEsol": -7.02, "LDA": -7.97, "HSE06": -5.42}], "agreement": {"margin": 0.05, "all methods": {"on_each_member's_sign": {"agree": 5, "disagree": 0}, "on_each_pair's_order": {"agree": 10, "disagree": 0}}, "r²SCAN against r²SCAN+rVV10": {"on_each_member's_sign": {"agree": 5, "disagree": 0}, "on_each_pair's_order": {"agree": 10, "disagree": 0}, "mean_difference": 0.77, "mean_absolute_difference_as_percent_of_the_mean_size": 12.9, "mean_absolute_difference_in_changes_between_members_as_percent_of_their_mean_size": 16.2}, "PBEsol against r²SCAN+rVV10": {"on_each_member's_sign": {"agree": 5, "disagree": 0}, "on_each_pair's_order": {"agree": 10, "disagree": 0}, "mean_difference": 0.044, "mean_absolute_difference_as_percent_of_the_mean_size": 1.4, "mean_absolute_difference_in_changes_between_members_as_percent_of_their_mean_size": 9.1}, "LDA against r²SCAN+rVV10": {"on_each_member's_sign": {"agree": 5, "disagree": 0}, "on_each_pair's_order": {"agree": 10, "disagree": 0}, "mean_difference": -0.682, "mean_absolute_difference_as_percent_of_the_mean_size": 11.4, "mean_absolute_difference_in_changes_between_members_as_percent_of_their_mean_size": 13.0}, "HSE06 against r²SCAN+rVV10": {"on_each_member's_sign": {"agree": 5, "disagree": 0}, "on_each_pair's_order": {"agree": 10, "disagree": 0}, "mean_difference": 1.22, "mean_absolute_difference_as_percent_of_the_mean_size": 20.5, "mean_absolute_difference_in_changes_between_members_as_percent_of_their_mean_size": 39.5}}}, {"quantity": "the tetragonal phase's mean static permittivity", "methods_and_checks": ["DFT, for one domain at 0 K, from structures that the learned potential PET-MAD proposed. Each functional has its own relaxations. Against measurements, the static permittivity of stress-free cells in r²SCAN+rVV10 had errors of −31 to +145% (8 values) in HfO2 and its alloys and −11 to +27% (6 values) in ZrO2 and its alloys."], "members": [{"member": "HfO2", "note": "In r²SCAN the tetragonal cell has distorted with the cell's own period, and only 65% of the Hf and Zr that could have eight bonds keep them. That can halve its permittivity. The other methods are in a less distorted form. In r²SCAN+rVV10 the tetragonal cell would deform if it were wholly free, so its permittivity is only that of a held cell. The other methods weren't tested for that.", "PBEsol": 77.4, "LDA": 56.0, "HSE06": 75.1}, {"member": "Hf0.75Zr0.25O2", "note": "In r²SCAN the tetragonal cell has distorted with the cell's own period, and only 70% of the Hf and Zr that could have eight bonds keep them. That can halve its permittivity. The other methods are in a less distorted form.", "r²SCAN+rVV10": 72.8, "r²SCAN": 105.1, "PBEsol": 81.6, "LDA": 55.3, "HSE06": 74.9}, {"member": "Hf0.5Zr0.5O2", "r²SCAN+rVV10": 57.4, "r²SCAN": 73.3, "PBEsol": 62.3, "LDA": 46.8, "HSE06": 58.7}, {"member": "Hf0.25Zr0.75O2", "r²SCAN+rVV10": 53.2, "r²SCAN": 63.7, "PBEsol": 58.1, "LDA": 44.9, "HSE06": 55.6}, {"member": "ZrO2", "r²SCAN+rVV10": 46.3, "r²SCAN": 52.3, "PBEsol": 50.3, "LDA": 40.7, "HSE06": 48.4}]}, {"quantity": "the monoclinic phase's mean static permittivity", "methods_and_checks": ["DFT, for one domain at 0 K, from structures that the learned potential PET-MAD proposed. Each functional has its own relaxations. Against measurements, the static permittivity of stress-free cells in r²SCAN+rVV10 had errors of −31 to +145% (8 values) in HfO2 and its alloys and −11 to +27% (6 values) in ZrO2 and its alloys."], "members": [{"member": "HfO2", "r²SCAN+rVV10": 17.7, "r²SCAN": 18.0, "PBEsol": 18.7, "LDA": 18.1, "HSE06": 17.2}, {"member": "Hf0.75Zr0.25O2", "r²SCAN+rVV10": 18.2, "r²SCAN": 18.5, "PBEsol": 19.3, "LDA": 18.6, "HSE06": 17.7}, {"member": "Hf0.5Zr0.5O2", "r²SCAN+rVV10": 19.0, "r²SCAN": 19.3, "PBEsol": 20.1, "LDA": 19.3, "HSE06": 18.4}, {"member": "Hf0.25Zr0.75O2", "r²SCAN+rVV10": 19.5, "r²SCAN": 19.7, "PBEsol": 20.6, "LDA": 19.8, "HSE06": 18.7}, {"member": "ZrO2", "note": "Its own record lists a doubt. In PBEsol and LDA the monoclinic phase's gap is under 0.6 eV, where a functional's error in the gap can weigh heavily on the responses.", "r²SCAN+rVV10": 20.2, "r²SCAN": 20.4, "PBEsol": 21.3, "LDA": 20.4, "HSE06": 19.3}], "agreement": {"margin": 0.2, "all methods": {"on_each_member's_sign": {"agree": 5, "disagree": 0}, "on_each_pair's_order": {"agree": 10, "disagree": 0}}, "r²SCAN against r²SCAN+rVV10": {"on_each_member's_sign": {"agree": 5, "disagree": 0}, "on_each_pair's_order": {"agree": 10, "disagree": 0}, "mean_difference": 0.26, "mean_absolute_difference_as_percent_of_the_mean_size": 1.4, "mean_absolute_difference_in_changes_between_members_as_percent_of_their_mean_size": 4.8}, "PBEsol against r²SCAN+rVV10": {"on_each_member's_sign": {"agree": 5, "disagree": 0}, "on_each_pair's_order": {"agree": 10, "disagree": 0}, "mean_difference": 1.08, "mean_absolute_difference_as_percent_of_the_mean_size": 5.7, "mean_absolute_difference_in_changes_between_members_as_percent_of_their_mean_size": 3.2}, "LDA against r²SCAN+rVV10": {"on_each_member's_sign": {"agree": 5, "disagree": 0}, "on_each_pair's_order": {"agree": 10, "disagree": 0}, "mean_difference": 0.32, "mean_absolute_difference_as_percent_of_the_mean_size": 1.7, "mean_absolute_difference_in_changes_between_members_as_percent_of_their_mean_size": 7.9}, "HSE06 against r²SCAN+rVV10": {"on_each_member's_sign": {"agree": 5, "disagree": 0}, "on_each_pair's_order": {"agree": 10, "disagree": 0}, "mean_difference": -0.66, "mean_absolute_difference_as_percent_of_the_mean_size": 3.5, "mean_absolute_difference_in_changes_between_members_as_percent_of_their_mean_size": 17.5}}}]}